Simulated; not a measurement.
{"formula": "YPdSb", "space_group": "F-43m", "property": "spin–orbit splittings at the band edges", "method": {"name": "r²SCAN with spin–orbit coupling", "program": "dft", "known_error": "In our tests on 11 semiconductors with no atom heavier than tellurium, r²SCAN's split-off energies were typically 5% under the measured ones (in Carrier and Wei, arXiv:cond-mat/0403409), while its gaps are usually too narrow, and its spin splittings have had only one test against measurement (Sakano et al., arXiv:1205.3005)."}, "notes": ["The bands, and so the gap, were made self-consistent with spin–orbit coupling, with no atom moved.", "Coordinates of k are in the reciprocal axes of the conventional cell."], "caution": "The crystal's structure or ground state is in some doubt; see the notes after the results.", "structure": {"cell": {"a": 6.575}, "sites": [["Y", "4a", 0, 0, 0], ["Pd", "4c", 0.25, 0.25, 0.25], ["Sb", "4b", 0.5, 0.5, 0.5]], "relaxed_in": "r²SCAN", "starting_structure": "a calculated one from the Materials Project"}, "values": {"r²SCAN_gap_without_the_coupling_eV": 0.29, "r²SCAN_gap_with_the_coupling_eV": 0.21, "valence_top_at": "Γ", "conduction_bottom_at": "near k = (1, 0.02, 0)", "valence_split_off_energy_eV": 0.29, "valence_spin_splitting_meV": 0, "conduction_spin_splitting_meV": 8, "conduction_spin_splitting_coefficient_α_eV_Å": 0.19}, "ground_state": {"method": "r²SCAN", "program": "dft", "energy_above_hull_meV_per_atom": 0, "magnetic_order": "none"}, "notes_on_the_results": {"notes": ["Without the coupling, the valence edge at Γ is a threefold level. With it, the edge there is fourfold, counting spins, and a twofold level lies 291 meV lower, which is the split-off energy.", "Without the coupling, the conduction edge isn't a threefold level that lies clear of the other bands, so it gets no split-off energy.", "Spins at the valence edge: the band's two branches lie within 1 meV of each other. At Γ the level is fourfold, or nearly, so no one linear coefficient describes it. In the directions that were tried, a step of 0.004 Å⁻¹ parts the two levels nearest the gap as an α of up to 0.07 eV Å would, which doesn't count.", "Spins at the conduction edge: the band's two branches lie 7.5 meV apart. The edge lies 0.020 Å⁻¹ from X, where time reversal makes them meet, and under 1 meV lower than the band there. Near X they part by 2αk, with a linear coefficient α of 0.19 eV Å across [1 0 0] and next to nothing along it. The spins turn the opposite way to k as k goes round the point, in Dresselhaus's pattern. Their component along any one axis makes up at most 50% of their squared length, with each direction of k weighted by its splitting squared. The points that are equivalent to it, or nearly, have other axes, and over them all the share is 33%. Rashba's pattern makes up 0% of the spins' squared length, with the same weights.", "The remaining notes are on the crystal's structure and ground state.", "Without spin–orbit coupling, a narrow gap in r²SCAN of a compound of Sb, Te, Hg or Tl can be too wide as well as too narrow."]}, "run_times": {"this_property": ["r²SCAN+SOC single point with band energies (3 atoms, 6×6×6 k-mesh, with a search for the band edges over many further k-points): 13 s on 4 vCPUs (AMD EPYC)."]}}